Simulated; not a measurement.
{"formula": "C10H18BrNO4S", "space_group": "P2_1", "property": "refractive index and optical absorption", "method": {"name": "r²SCAN+rVV10 by independent particles, moved to HSE06's gap, without excitons, local fields, phonons or spin–orbit coupling", "program": "dft", "known_error": "In our tests on three crystals of molecules or rare-gas atoms the refractive index was 6 to 9% too high, partly because their relaxed cells are denser than the measured ones."}, "notes": ["The onsets rest on HSE06's gap, which is too narrow in such crystals, and leave out excitons, which lower a real edge and so take back much of that error, or reverse it. In our two tests, that gap lay 0.3 and 0.4 eV above the measured edge of absorption.", "Coordinates of k are in the reciprocal axes of the conventional cell.", "The remaining notes are on the crystal's structure and ground state.", "In a crystal of molecules, the gap in r²SCAN+rVV10 was typically 35 to 45% narrower than by G₀W₀ in our tests."], "caution": "Some of these results are doubtful; see the notes after them.", "values": {"refractive_index_at_long_wavelengths": 1.64, "electronic_permittivity": 2.68, "refractive_index_at_589_nm": 1.65, "refractive_index_at_589_nm_by_polarisation": {"at 43° from c": 1.63, "at 29° from a": 1.66, "along b": 1.67}, "birefringence_at_long_wavelengths": 0.037, "birefringence_at_589_nm": 0.039, "abbe_number": 60, "onset_of_direct_absorption_at_1_per_μm_eV": 5.05, "onset_above_band_gap_eV": 0.09, "onset_of_direct_absorption_at_10_per_μm_eV": 6.84, "direct_absorption_at_589_nm_per_μm": 0, "efficiency_of_an_ideal_solar_cell_0.5_μm_thick_by_direct_absorption_percent": 0.0}, "structure": {"cell": {"a": 7.188, "b": 6.941, "c": 12.831, "beta": 103.94}, "sites": [["C", "2a", 0.0214, 0, 0.2881], ["C", "2a", 0.0325, 0.7136, 0.7281], ["C", "2a", 0.1356, 0.9198, 0.2077], ["C", "2a", 0.1559, 0.386, 0.7029], ["C", "2a", 0.1677, 0.028, 0.4982], ["C", "2a", 0.186, 0.7193, 0.2551], ["C", "2a", 0.1909, 0.9675, 0.3895], ["C", "2a", 0.224, 0.754, 0.3764], ["C", "2a", 0.316, 0.0455, 0.2328], ["C", "2a", 0.3644, 0.0625, 0.3563], ["H", "2a", 0.041, 0.964, 0.5172], ["H", "2a", 0.0604, 0.9174, 0.1232], ["H", "2a", 0.0682, 0.6183, 0.2287], ["H", "2a", 0.0922, 0.3088, 0.2909], ["H", "2a", 0.1265, 0.7539, 0.6761], ["H", "2a", 0.1282, 0.2334, 0.6863], ["H", "2a", 0.1546, 0.1845, 0.5016], ["H", "2a", 0.198, 0.2968, 0.034], ["H", "2a", 0.2115, 0.4454, 0.6375], ["H", "2a", 0.2698, 0.3968, 0.7756], ["H", "2a", 0.271, 0.1851, 0.9354], ["H", "2a", 0.2937, 0.9858, 0.5604], ["H", "2a", 0.2851, 0.1867, 0.1961], ["H", "2a", 0.3116, 0.4256, 0.9576], ["H", "2a", 0.3776, 0.2123, 0.3836], ["H", "2a", 0.4352, 0.26, 0.0435], ["H", "2a", 0.4314, 0.9825, 0.2027], ["H", "2a", 0.4983, -0.0079, 0.396], ["O", "2a", 0.0304, 0.7695, 0.9314], ["O", "2a", 0.2205, 0.9839, 0.8466], ["O", "2a", 0.2679, 0.6329, 0.4456], ["O", "2a", 0.3279, 0.6571, 0.8943], ["N", "2a", 0.3043, 0.2926, 0.9927], ["S", "2a", 0.1605, 0.7855, 0.8605], ["Br", "2a", 0.4059, 0.5928, 0.2186]], "relaxed_in": "r²SCAN+rVV10", "starting_structure": "a measured one from the Crystallography Open Database"}, "ground_state": {"method": "r²SCAN+rVV10", "program": "dft", "energy_above_hull_meV_per_atom": 155, "magnetic_order": "none"}, "notes_on_the_results": {"notes": ["Every transition is moved up by 1.26 eV, which makes the least direct gap 5.05 eV, as in HSE06. The band gap in HSE06 is 4.96 eV, and without phonons nothing is absorbed between the two.", "The transition across r²SCAN+rVV10's least direct gap, at a point near k = (0.01, 0.39, −0.46), is weak: its Kane energy 2|p|²/m is 0.04 eV, as a mean over polarisations. That is summed over the 2 transitions within about 0.03 eV of the lowest. No transition at that point up to 3.0 eV higher has a mean Kane energy of 1 eV.", "Some polarisation reaches 1 per μm at 5.05 eV, but from 5.24 to 5.90 eV none does, and only at 5.94 eV do they all. The first polarisation lies along b and the last along b, 0° apart. In between, the strongest absorption falls back to 0.00 per μm, at 5.43 eV.", "Up to 12 eV, the mean ε₂, smoothed by 0.1 eV, has peaks of 0.22 at 6.0 eV, 0.55 at 6.9 eV, 0.72 at 7.4 eV and 2.0 at 9.1 eV.", "A weaker band lies below the main absorption, and the onset at 1 per μm may be either's."]}, "run_times": {"this_property": ["HSE06 single point with band energies (70 atoms, 12 k-points, bands at 8 k-points): 68 s on 16 vCPUs (Intel Xeon).", "r²SCAN+rVV10 single point with independent-particle optics (70 atoms, 36 k-points, 18-point k-mesh for the optics, 258 bands, k·p interpolation between the k-points): 50 s on 16 vCPUs (Intel Xeon).", "r²SCAN+rVV10 single point with independent-particle optics (70 atoms, 36 k-points, 1 k-point for the optics, 102 empty bands): 37 s on 16 vCPUs (Intel Xeon).", "Together these used 41 vCPU-minutes."]}}